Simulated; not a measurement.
{"formula": "Tl2GeS3", "space_group": "C2/m", "property": "relaxed structure and formation energy", "method": {"name": "r²SCAN+rVV10", "program": "our DFT code"}, "notes": ["A learned potential took the relaxation's first steps, and DFT finished it. No distortion of lower symmetry was looked for, except any that an order of spins or orbitals brings, so the crystal may be unstable against one.", "The values with spin–orbit coupling rest on a further run, with no atom moved. All the others leave it out. In our tests on six compounds, our DFT code and VASP differed by 0.01 eV per atom on average in the coupling's effect on the formation energy.", "The hull is built from a list of measured and predicted phases of these elements, in the same method. Most of those were relaxed by a learned potential and then loosely by DFT, which in a few left the potential's cell as it was.", "Without spin–orbit coupling, which lowers free atoms of Tl, Pb, Bi and Po, the cohesive energy is too high.", "A label such as Tl1 counts that element's sites, in the structure's order.", "The formation energy is relative to hcp Tl, diamond Ge and orthorhombic S₈.", "Without spin–orbit coupling, a narrow gap in r²SCAN+rVV10 of a compound of Sb, Te, Hg or Tl can be too wide as well as too narrow.", "With spin–orbit coupling a gap in r²SCAN+rVV10 is usually too narrow, so it needn't be nearer the real one than the gap without."], "values": {"formation_energy_eV_per_atom": -0.486, "energy_above_hull_meV_per_atom": 11, "cohesive_energy_eV_per_atom": 3.49, "band_gap_eV": 1.0, "gap_is_direct": false, "least_direct_gap_eV": 1.18, "density_g_per_cm3": 6.34, "volume_Å3_per_atom": 25.2, "magnetic_order": "none", "formation_energy_with_spin_orbit_eV_per_atom": -0.437, "band_gap_with_spin_orbit_eV": 0.78, "least_direct_gap_with_spin_orbit_eV": 1.15, "dimensions_of_bonding": 3, "is_polar": false, "nearest_neighbours_Å": {"Ge–S": 2.18, "Tl–S": 3.1}, "neighbours": {"Tl1": "8 S at 3.17 to 3.48 Å, 4 Tl (1 at 3.59, 1 at 3.62 and 2 at 3.65 Å) and 2 Ge at 3.65 Å [TlS₈ cube]", "Tl2": "8 S (4 at 3.10 to 3.13 and 4 at 3.51 to 3.72 Å) and 2 Tl at 3.65 Å", "Ge": "4 S (2 at 2.18 and 2 at 2.31 Å) [GeS₄ tetrahedron, angles 104 to 111°]", "S1": "2 Ge at 2.31 Å (104° apart) and 4 Tl (2 at 3.51, 1 at 3.67 and 1 at 3.72 Å)", "S2": "1 Ge at 2.18 Å and 6 Tl (2 at 3.10, 2 at 3.18 and 2 at 3.48 Å)", "S3": "1 Ge at 2.18 Å and 6 Tl (2 at 3.13, 2 at 3.17 and 2 at 3.46 Å)"}, "shortest_distances_of_other_pairs_Å": {"Ge–Ge": 3.65}, "lowest_mixture_of_other_formulas": [{"formula": "Tl2Ge2S5", "space_group": "C2/c", "share_of_atoms": 0.5, "formation_energy_eV_per_atom": -0.485, "structure_is_from": "the Materials Project"}, {"formula": "Tl4GeS4", "space_group": "Cc", "share_of_atoms": 0.5, "formation_energy_eV_per_atom": -0.496, "structure_is_from": "the Materials Project"}], "energy_above_that_mixture_meV_per_atom": 4}, "measured": ["Measured on Tl2GeS3 (P-1): band gap 2.3 eV.", "Measured on Tl2GeS3 (triclinic, P-1): density 5.83 g/cm³ (directly measured density).", "Measured on Tl2GeS3 (triclinic, P-1): density 5.95 g/cm³ (calculated from measured cell, X-ray).", "Measured on Tl2GeS3 (triclinic, P-1): density 5.66 g/cm³ (directly measured density)."], "structure": {"cell": {"a": 23.2, "b": 3.65, "c": 7.16, "beta": 93.89}, "sites": [["Tl", "4i", 0.0095, 0, 0.2532], ["Tl", "4i", 0.1675, 0, 0.7863], ["Ge", "4i", 0.354, 0, 0.7201], ["S", "4i", 0.2072, 0, 0.2919], ["S", "4i", 0.4077, 0, 0.4815], ["S", "4i", 0.4096, 0, 0.9784]], "relaxed_in": "r²SCAN+rVV10", "before_relaxation": {"source": "a calculated one from the Alexandria database", "space_group": "P-1", "cell": {"a": 3.704, "b": 7.317, "c": 12.212, "alpha": 90.63, "beta": 98.71, "gamma": 90}, "sites": [["Tl", "2i", 0.0135, 0.2511, 0.0303], ["Tl", "2i", 0.1627, 0.7566, 0.3277], ["Ge", "2i", 0.3566, 0.7444, 0.7088], ["S", "2i", 0.2028, 0.2574, 0.4094], ["S", "2i", 0.4092, 0.5021, 0.8156], ["S", "2i", 0.4095, 0.99, 0.8162]]}}, "notes_on_the_results": {"notes": ["The crystal's relaxation began in space group P-1 with 12 atoms in the primitive cell, and ended within 0.03 Å of the higher symmetry of space group C2/m.", "Through its 8 S, Tl1 shares faces with 5 Tl, edges with 8 Tl and 2 Ge, and corners with 4 Tl and 4 Ge. Through its 8 S, Tl2 shares faces with 3 Tl, edges with 8 Tl and 5 Ge, and corners with 6 Tl and 2 Ge. Through its 4 S, Ge shares edges with 7 Tl, and corners with 6 Tl and 2 Ge (Ge–S–Ge 104°).", "The crystal lies 11 meV per atom above another structure of this formula, one from the Materials Project in space group P-1. That structure has a formation energy of −0.497 eV per atom and 26.3 Å³ per atom, and is listed with 12 atoms in its primitive cell. On its own mesh of k-points, that structure's gap is 1.8 eV in r²SCAN+rVV10. The Materials Project or the COD lists a sample in that space group.", "No moments survive from a start with parallel spins.", "The band gap is indirect, from Γ to the zone-boundary point k = (0.5, 0.5, 0). The least direct gap lies at Γ. Here k is in the reciprocal axes of the conventional cell."], "on_the_method": {"known_error": "On compounds with a large volume per atom in our tests, it missed measured formation enthalpies by 0.06 eV per atom and volumes by 1.7% on average. Its competing phases and elements may have used any of our builds. Put on one zero, their energies agreed within 0.13 meV per atom in nine of ten, but about one magnetic run in fifty ended in another state."}}, "run_times": {"relaxation_and_ground_state": ["The learned potential PET-MAD, first guess at the structure, which DFT may not use (12 atoms): 5 s on 4 vCPUs (AMD EPYC).", "Our DFT code, r²SCAN+rVV10 single point (12 atoms, 32 k-points, spin-polarised): 11 s on 16 vCPUs (Intel Xeon).", "Our DFT code, r²SCAN+rVV10 single point (12 atoms, 24 k-points): 14 s on 4 vCPUs (Intel Xeon).", "Our DFT code, r²SCAN+rVV10 relaxation, 2 runs (12 atoms): 11 s (32 k-points, 13 steps) and 16 s (144 k-points, 2 steps) on 16 vCPUs.", "Our DFT code, r²SCAN+rVV10 single point with band energies, 2 runs (12 atoms, 36 k-points): 6 s (bands at 22 k-points) and 11 s (bands at 139 k-points) on 16 vCPUs (Intel Xeon).", "Our DFT code, r²SCAN+rVV10+SOC single point with band energies, 2 runs (12 atoms, 24 k-points): 5 s (bands at 11 k-points) and 8 s (with a search for the band edges over many further k-points) on 16 vCPUs (AMD EPYC).", "Together these used 19 vCPU-minutes."]}}